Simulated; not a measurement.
{"formula": "C8H2Cl2N2O2", "space_group": "Pnma", "property": "relaxed structure and formation energy", "method": {"name": "r²SCAN+rVV10", "program": "dft", "known_error": "On molecular and organic crystals with hydrogen in our tests, none with a Hubbard U, it put 14 formation energies 0.1 eV per atom below their measured enthalpies, and made volumes 5% too small, on average. Its competing phases and elements may have used any of our builds. Put on one zero, their energies agreed within 0.13 meV per atom in nine of ten, but about one magnetic run in fifty ended in another state."}, "notes": ["A learned potential took the relaxation's first steps, and DFT finished it. No distortion of lower symmetry was looked for, except any that an order of spins or orbitals brings, so the crystal may be unstable against one.", "The hull is built from a list of measured and predicted phases of these elements, in the same method. Most of those were relaxed by a learned potential and then loosely by DFT, which in a few left the potential's cell as it was.", "The cohesive energy is relative to free atoms, and not to free molecules.", "An organic compound can lie far above the hull and still keep, since its bonds change only over high barriers.", "The groups are judged by their atoms' distances, and leave out bonds to metals.", "A label such as C1 counts that element's sites, in the structure's order.", "The formation energy is relative to graphite, H₂ molecules, O₂ molecules, N₂ molecules and Cl₂ molecules.", "Our list of phases has no other structure of this formula, so none was compared.", "In a crystal of molecules, the gap in r²SCAN+rVV10 was typically 35 to 45% narrower than by G₀W₀ in our tests."], "values": {"formation_energy_eV_per_atom": -0.128, "energy_above_hull_meV_per_atom": 306, "cohesive_energy_eV_per_atom": 5.39, "band_gap_eV": 2.12, "gap_is_direct": true, "least_direct_gap_eV": 2.12, "density_g_per_cm3": 1.77, "volume_Å3_per_atom": 13.43, "magnetic_order": "none", "covalent_groups_of_non_metals_per_formula_unit": {"C8H2Cl2N2O2": 1}, "dimensions_of_bonding": 0, "is_polar": false, "nearest_neighbours_Å": {"H–O": 0.99, "C–N": 1.15, "C–O": 1.32, "C–C": 1.4, "C–Cl": 1.71}, "neighbours": {"C1 and C7": "1 N at 1.15 Å and 1 C at 1.41 Å (N–C–C 178 to 180°)", "C2 and C4": "2 C at 1.40 to 1.41 Å (121° apart) and 1 Cl at 1.71 Å", "C3 and C6": "1 O at 1.32 to 1.33 Å and 2 C at 1.40 to 1.41 Å", "C5 and C8": "3 C at 1.40 to 1.41 Å", "H1 and H2": "1 O at 0.99 Å, facing 1 N at 1.74 Å (O–H···N 154 to 158°)", "O1 and O2": "1 H at 0.99 Å and 1 C at 1.32 to 1.33 Å", "N1 and N2": "1 C at 1.15 Å", "Cl1 and Cl2": "1 C at 1.71 Å"}, "lowest_mixture_of_other_formulas": [{"formula": "C", "share_of_atoms": 0.406}, {"formula": "CO2", "space_group": "Pa-3", "share_of_atoms": 0.188, "formation_energy_eV_per_atom": -1.384, "structure_is_from": "the Materials Project"}, {"formula": "NH4Cl", "space_group": "P-43m", "share_of_atoms": 0.188, "formation_energy_eV_per_atom": -0.706, "structure_is_from": "the Materials Project"}, {"formula": "C2Cl6", "space_group": "Pnma", "share_of_atoms": 0.125, "formation_energy_eV_per_atom": -0.301, "structure_is_from": "the Materials Project"}, {"formula": "N2", "space_group": "P4_2/mnm", "share_of_atoms": 0.094, "formation_energy_eV_per_atom": -0.047, "structure_is_from": "the Materials Project"}], "energy_above_that_mixture_meV_per_atom": 306}, "structure": {"cell": {"a": 16.314, "b": 6.235, "c": 8.446}, "sites": [["C", "4c", 0.0321, 0.25, 0.1045], ["C", "4c", 0.2778, 0.25, 0.4658], ["C", "4c", 0.3084, 0.25, 0.3093], ["C", "4c", 0.3308, 0.25, 0.5955], ["C", "4c", 0.3935, 0.25, 0.2892], ["C", "4c", 0.4166, 0.25, 0.5755], ["C", "4c", 0.4256, 0.25, 0.1343], ["C", "4c", 0.4468, 0.25, 0.4208], ["H", "4c", 0.203, 0.25, 0.195], ["H", "4c", 0.4496, 0.25, 0.801], ["O", "4c", 0.263, 0.25, 0.1792], ["O", "4c", 0.4713, 0.25, 0.6915], ["N", "4c", 0.1017, 0.25, 0.1295], ["N", "4c", 0.452, 0.25, 0.0075], ["Cl", "4c", 0.174, 0.25, 0.4932], ["Cl", "4c", 0.2932, 0.25, 0.7844]], "relaxed_in": "r²SCAN+rVV10", "before_relaxation": {"source": "a measured one from the Crystallography Open Database", "space_group": "Pnma", "cell": {"a": 16.38, "b": 6.536, "c": 8.514}, "sites": [["C", "4c", 0.0321, 0.25, 0.0973], ["C", "4c", 0.2772, 0.25, 0.4688], ["C", "4c", 0.3088, 0.25, 0.3144], ["C", "4c", 0.3295, 0.25, 0.5972], ["C", "4c", 0.3935, 0.25, 0.2957], ["C", "4c", 0.4146, 0.25, 0.578], ["C", "4c", 0.4262, 0.25, 0.1395], ["C", "4c", 0.4454, 0.25, 0.4264], ["H", "4c", 0.2054, 0.25, 0.1964], ["H", "4c", 0.445, 0.25, 0.798], ["O", "4c", 0.2636, 0.25, 0.1838], ["O", "4c", 0.4692, 0.25, 0.6952], ["N", "4c", 0.0999, 0.25, 0.1207], ["N", "4c", 0.4522, 0.25, 0.0177], ["Cl", "4c", 0.1738, 0.25, 0.493], ["Cl", "4c", 0.2913, 0.25, 0.7849]]}}, "measured": ["Measured at 296 K: a = 16.380 Å, b = 6.536 Å and c = 8.514 Å (Hoshina et al., Acta Crystallographica C, 1999; COD 2008351). The relaxed volume is 5.8% smaller. In the measured cell, the relaxed fractional coordinates put every atom within 0.09 Å of its measured place. One C atom's nearest N in the measured crystal lies at 1.12 Å, and in the relaxed one those two lie 1.15 Å apart. Either the calculation or the measurement may be at fault, since published coordinates are often much less sure than the cell."], "notes_on_the_results": {"notes": ["Its volume ends 6% smaller than in the measured structure from which it began. The calculation leaves out thermal and zero-point expansion.", "The strongest bonds, judged by their lengths, form separate C₈H₂O₂N₂Cl₂ groups, and the shortest contact between those is H–N at 1.74 Å. Between atoms other than H it is O–N at 2.67 Å.", "No moments survive from a start with parallel spins.", "The band gap is direct, at Γ."]}, "run_times": {"relaxation_and_ground_state": ["The learned potential PET-MAD, first guess at the structure, which DFT may not use (64 atoms): 29 s on 4 vCPUs (AMD EPYC).", "r²SCAN+rVV10 single point (64 atoms, 12 k-points, spin-polarised): 9 s on 16 vCPUs (AMD EPYC).", "r²SCAN+rVV10 relaxation, 2 runs (64 atoms): 24 s (48 k-points, 2 steps) and 37 s (12 k-points, 9 steps) on 16 vCPUs (Intel Xeon).", "r²SCAN+rVV10 single point with band energies, 2 runs (64 atoms, 12 k-points): 11 s (bands at 4 k-points) and 22 s (bands at 39 k-points) on 16 vCPUs.", "Together these used 29 vCPU-minutes."]}}